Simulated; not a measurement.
{"formula": "Ca2Ge", "space_group": "Pnma", "property": "formation and cohesive energy", "units": {"formation energy": "eV per atom", "cohesive energy": "eV per atom"}, "notes": ["These energies are for 0 K, without zero-point motion, and without spin–orbit coupling unless their method names it.", "The starting structure is a calculated one from the Materials Project, with 12 atoms in the primitive cell.", "This is the usual orthorhombic Ca₂Ge. A hexagonal structure has also been reported, whose bonds are implausible.", "A method without structure_from relaxed the crystal itself. Its time sums all of its runs on this crystal, with any search of magnetic orders. A method with structure_from starts from that ground state, whose runs its time leaves out, and so does one with relaxed_again_from, which then relaxes the crystal by its own method. Runs on elements and free atoms, which many crystals share, are mostly left out too. Machines differ, so like runs' times can differ severalfold. K-points are counted before symmetry."], "calculated": {"the local density approximation": [{"method": "LDA", "program": "our DFT code", "notes": ["Its PAW files were made for PBE, and in tests two programs' LDA formation energies typically differed by 0.01 eV per atom, and by 0.02 in oxides."], "values": {"formation energy": -0.7}, "vCPU_hours": 0.14, "longest_run": "Our DFT code, LDA relaxation (12 atoms, 60 k-points, 5 steps): 17 s on 4 vCPUs (Intel Xeon)"}], "GGAs": [{"method": "AM05", "program": "VASP 6.6.1", "values": {"formation energy": -0.603}}, {"method": "BLYP", "program": "our DFT code", "values": {"formation energy": -0.685}, "vCPU_hours": 0.1, "longest_run": "Our DFT code, BLYP relaxation (12 atoms, 60 k-points, 5 steps): 16 s on 4 vCPUs (Intel Xeon)"}, {"method": "PBE", "program": "VASP 6.6.1", "values": {"formation energy": -0.624}}, {"method": "PBE", "program": "our DFT code", "values": {"formation energy": -0.621}, "vCPU_hours": 0.14, "longest_run": "Our DFT code, PBE single point (12 atoms, 45 k-points, spin-polarised): 16 s on 4 vCPUs (Intel Xeon)"}, {"method": "PBEsol", "program": "our DFT code", "values": {"formation energy": -0.649}, "vCPU_hours": 0.11, "longest_run": "Our DFT code, PBEsol relaxation (12 atoms, 60 k-points, 5 steps): 17 s on 4 vCPUs (Intel Xeon)"}, {"method": "PBEsol", "program": "VASP 6.6.1", "values": {"formation energy": -0.652}}, {"method": "revPBE", "program": "our DFT code", "values": {"formation energy": -0.593}, "vCPU_hours": 0.12, "longest_run": "Our DFT code, revPBE single point (12 atoms, 108 k-points): 16 s on 4 vCPUs (Intel Xeon)"}, {"method": "RPBE", "program": "our DFT code", "values": {"formation energy": -0.584}, "vCPU_hours": 0.13, "longest_run": "Our DFT code, RPBE relaxation (12 atoms, 60 k-points, 5 steps): 18 s on 4 vCPUs (Intel Xeon)"}], "GGAs with dispersion forces": [{"method": "BEEF-vdW", "program": "VASP 6.6.1", "values": {"formation energy": -0.613}}, {"method": "optB86b-vdW", "program": "VASP 6.6.1", "values": {"formation energy": -0.689}}, {"method": "optB88-vdW", "program": "VASP 6.6.1", "values": {"formation energy": -0.722}}, {"method": "PBE+D3", "program": "our DFT code", "values": {"formation energy": -0.679}, "vCPU_hours": 0.13, "longest_run": "Our DFT code, PBE+D3 single point (12 atoms, 45 k-points, spin-polarised): 15 s on 4 vCPUs (Intel Xeon)"}, {"method": "rev-vdW-DF2", "program": "VASP 6.6.1", "values": {"formation energy": -0.683}}, {"method": "revPBE+D3", "program": "our DFT code", "values": {"formation energy": -0.697}, "vCPU_hours": 0.12, "longest_run": "Our DFT code, revPBE+D3 single point (12 atoms, 45 k-points, spin-polarised): 15 s on 4 vCPUs (Intel Xeon)"}, {"method": "rVV10", "program": "VASP 6.6.1", "values": {"formation energy": -0.633}}, {"method": "vdW-DF-cx", "program": "VASP 6.6.1", "values": {"formation energy": -0.682}}, {"method": "vdW-DF2", "program": "VASP 6.6.1", "values": {"formation energy": -0.673}}, {"method": "vdW-DF3-opt2", "program": "VASP 6.6.1", "values": {"formation energy": -0.688}}], "meta-GGAs": [{"method": "LAK", "program": "VASP 6.6.1", "values": {"formation energy": -0.596}}, {"method": "MS2", "program": "VASP 6.6.1", "values": {"formation energy": -0.607}}, {"method": "OFR2", "program": "VASP 6.6.1", "notes": ["In our tests this functional took one or more elements, which it isn't run on, to energies that seem too low by over 0.1 eV per atom. A compound could do the same."], "values": {"formation energy": -0.668}}, {"method": "revTPSS", "program": "VASP 6.6.1", "notes": ["In our tests this functional took one or more elements, which it isn't run on, to energies that seem too low by over 0.1 eV per atom. A compound could do the same."], "values": {"formation energy": -0.676}}, {"method": "r²SCAN", "program": "our DFT code", "values": {"formation energy": -0.724, "cohesive energy": 3.41}, "vCPU_hours": 0.28, "longest_run": "Our DFT code, r²SCAN single point with band energies (12 atoms, 72 k-points, bands at 87 k-points): 39 s on 16 vCPUs (Intel Xeon)"}, {"method": "r²SCAN", "program": "VASP 6.6.1", "values": {"formation energy": -0.729, "cohesive energy": 3.41}}, {"method": "r²SCAN", "program": "ABINIT 10.8.3", "values": {"formation energy": -0.73}}, {"method": "r²SCAN+D3", "program": "our DFT code", "values": {"formation energy": -0.753}, "vCPU_hours": 0.25, "longest_run": "Our DFT code, r²SCAN+D3 single point with band energies (12 atoms, 72 k-points, bands at 87 k-points): 38 s on 16 vCPUs (Intel Xeon)"}, {"method": "r²SCAN+D4", "program": "our DFT code", "values": {"formation energy": -0.704}, "vCPU_hours": 0.15, "longest_run": "Our DFT code, r²SCAN+D4 single point (12 atoms, 45 k-points, spin-polarised): 18 s on 4 vCPUs (Intel Xeon)"}, {"method": "r²SCAN+rVV10", "program": "our DFT code", "values": {"formation energy": -0.734, "cohesive energy": 3.56}, "vCPU_hours": 0.11, "longest_run": "Our DFT code, r²SCAN+rVV10 single point (12 atoms, 45 k-points, spin-polarised): 21 s on 4 vCPUs (Intel Xeon)"}, {"method": "r²SCAN-L", "program": "VASP 6.6.1", "notes": ["In our tests this functional took one or more elements, which it isn't run on, to energies that seem too low by over 0.1 eV per atom. A compound could do the same."], "values": {"formation energy": -0.687}}, {"method": "SCAN", "program": "VASP 6.6.1", "values": {"formation energy": -0.671}}], "hybrid functionals": [{"method": "B3LYP", "program": "our DFT code", "values": {"formation energy": -0.739}, "vCPU_hours": 1.2, "longest_run": "Our DFT code, B3LYP relaxation (12 atoms, 45 k-points, 5 steps): 2.6 min on 16 vCPUs (AMD EPYC)"}, {"method": "HSE06", "program": "our DFT code", "values": {"formation energy": -0.649}, "vCPU_hours": 0.79, "longest_run": "Our DFT code, HSE06 relaxation (12 atoms, 45 k-points, 4 steps): 1.8 min on 16 vCPUs (AMD EPYC)"}, {"method": "HSE06", "program": "VASP 6.6.1", "values": {"formation energy": -0.648}}, {"method": "HSE06+D3", "program": "our DFT code", "values": {"formation energy": -0.74}, "vCPU_hours": 0.54, "longest_run": "Our DFT code, HSE06+D3 relaxation (12 atoms, 45 k-points, 5 steps): 57 s on 16 vCPUs (Intel Xeon)"}, {"method": "HSEsol", "program": "our DFT code", "values": {"formation energy": -0.671}, "vCPU_hours": 2.1, "longest_run": "Our DFT code, HSEsol relaxation (12 atoms, 45 k-points, 4 steps): 6.0 min on 16 vCPUs (Intel Xeon)"}, {"method": "PBE0", "program": "our DFT code", "values": {"formation energy": -0.668}, "vCPU_hours": 0.9, "longest_run": "Our DFT code, PBE0 relaxation (12 atoms, 45 k-points, 4 steps): 83 s on 16 vCPUs (Intel Xeon)"}, {"method": "r²SCAN0", "program": "our DFT code", "values": {"formation energy": -0.729}, "vCPU_hours": 0.77, "longest_run": "Our DFT code, r²SCAN0 relaxation (12 atoms, 45 k-points, 3 steps): 66 s on 16 vCPUs (Intel Xeon)"}, {"method": "r²SCANh", "program": "our DFT code", "values": {"formation energy": -0.727}, "vCPU_hours": 0.62, "longest_run": "Our DFT code, r²SCANh relaxation (12 atoms, 45 k-points, 3 steps): 39 s on 16 vCPUs (AMD EPYC)"}]}}